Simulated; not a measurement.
{"formula": "C18H24CuN6O10", "space_group": "P-1", "property": "Bader charges", "method": {"name": "r²SCAN+rVV10, with Bader's analysis of the density", "program": "our DFT code", "known_error": "In our tests on over 100 crystals, our DFT code's and VASP's mean charges of an element differed by 0.01 e in the median, and by about 0.3 e at most, in perchlorates, where our DFT code's match a calculation with all the electrons."}, "notes": ["Sites are numbered by element in the order of the structure's list, and are given only where an element's atoms differ by 0.05 e or more.", "A Bader charge is not an oxidation state: in a salt it's usually smaller, and in an alloy it also counts how the atoms share the space.", "Our own script averages the atoms' charges, and gives any maximum of the density on a bond between two like atoms of a non-metal or metalloid to those atoms.", "The remaining notes are on the crystal's structure and ground state.", "r²SCAN binds monovalent Cu in oxides too weakly against divalent Cu and the metal, by about 0.1 eV for each Cu atom in our test against measurement. So it makes Cu₂O unstable against CuO and Cu, though the real one is stable.", "Without a U, the gap in r²SCAN+rVV10 of a compound with moments on an open d shell can be several times too narrow.", "r²SCAN+rVV10 can choose the wrong magnetic order, or give one to a crystal that really has none."], "caution": "The crystal's structure or ground state is in some doubt; see the notes after the results.", "values": {"mean_charges_e": {"N": -1.0, "H": 0.38, "Cu": 1.25, "C": 0.45, "O": -1.25}, "charges_of_unlike_sites_e": {"N1": -0.84, "N2": -0.79, "N3": -1.37, "H1": 0.26, "H2": 0.62, "H3": 0.18, "H4": 0.11, "H5": 0.65, "H6": 0.07, "H7": 0.62, "H8": 0.6, "H9": 0.1, "H10": 0.11, "H11": 0.62, "H12": 0.64, "C1": 1.05, "C2": 1.09, "C3": 0.3, "C4": 0.0, "C5": 0.0, "C6": -0.02, "C7": -0.03, "C8": -0.03, "C9": 1.71, "O1": -1.2, "O2": -1.24, "O3": -1.27, "O4": -1.27, "O5": -1.3}, "mean_basin_volumes_Å3": {"N": 12.1, "H": 3.6, "Cu": 9.4, "C": 8.9, "O": 17.1}}, "structure": {"cell": {"a": 7.216, "b": 7.895, "c": 9.425, "alpha": 86.8, "beta": 71.44, "gamma": 79.31}, "sites": [["N", "2i", 0.0368, 0.1344, 0.815], ["N", "2i", 0.0402, 0.0498, 0.6907], ["N", "2i", 0.1443, 0.2949, 0.6227], ["H", "2i", 0.1068, 0.377, 0.8493], ["H", "2i", 0.1277, 0.1099, 0.1803], ["H", "2i", 0.1308, 0.115, 0.462], ["H", "2i", 0.2092, 0.5879, 0.7144], ["H", "2i", 0.2733, 0.1508, 0.0187], ["H", "2i", 0.2404, 0.3079, 0.3251], ["H", "2i", 0.2834, 0.616, 0.9223], ["H", "2i", 0.3448, 0.4167, 0.9388], ["H", "2i", 0.346, 0.8185, 0.5496], ["H", "2i", 0.3556, 0.5448, 0.1663], ["H", "2i", 0.3835, 0.8277, 0.9748], ["H", "2i", 0.4113, 0.8984, 0.8139], ["Cu", "1a", 0, 0, 0], ["C", "2i", 0.097, 0.2817, 0.7744], ["C", "2i", 0.1056, 0.1477, 0.5767], ["C", "2i", 0.2169, 0.4323, 0.5303], ["C", "2i", 0.2438, 0.5772, 0.5942], ["C", "2i", 0.2603, 0.4197, 0.3761], ["C", "2i", 0.3195, 0.7074, 0.5016], ["C", "2i", 0.3308, 0.5528, 0.2854], ["C", "2i", 0.3631, 0.6973, 0.3466], ["C", "2i", 0.4448, 0.8388, 0.247], ["O", "2i", 0.1328, 0.1563, 0.0817], ["O", "2i", 0.2332, 0.512, 0.9661], ["O", "2i", 0.3259, 0.8329, 0.8932], ["O", "2i", 0.4443, 0.9774, 0.3057], ["O", "2i", 0.4873, 0.1928, 0.8935]], "relaxed_in": "r²SCAN+rVV10", "starting_structure": "a measured one from the Crystallography Open Database"}, "ground_state": {"method": "r²SCAN+rVV10", "program": "our DFT code", "energy_above_hull_meV_per_atom": 198, "magnetic_order": "ferromagnetic", "kind_of_order_is_decided_in_this_method": false}, "notes_on_the_results": {"notes": ["The remaining notes are on the crystal's structure and ground state.", "Its volume ends 8% smaller than in the measured structure from which it began. The calculation leaves out thermal and zero-point expansion.", "The magnetic order is undecided, since the lowest states are too close to rank with confidence. The spins lie 7.2 Å or more apart and hardly couple, so they would be paramagnetic at all but the lowest temperatures."]}, "run_times": {"this_property": ["Our DFT code, r²SCAN+rVV10 single point with Bader charges (59 atoms, 80 k-points, spin-polarised): 2.4 min on 16 vCPUs (AMD EPYC)."]}}